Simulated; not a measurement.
{"formula": "C8H7N3O2", "space_group": "P-1", "property": "band gap", "method": {"name": "HSE06, without phonons or spin–orbit coupling, but for the values that name the coupling", "program": "dft", "known_error": ""}, "notes": ["Coordinates of k are in the reciprocal axes of the conventional cell."], "structure": {"cell": {"a": 5.412, "b": 7.554, "c": 9.686, "alpha": 73.81, "beta": 87.14, "gamma": 78}, "sites": [["C", "2i", 0.0182, 0.2787, 0.4625], ["C", "2i", 0.0188, 0.8423, 0.397], ["C", "2i", 0.0875, 0.4901, 0.7331], ["C", "2i", 0.0658, 0.0787, 0.1323], ["C", "2i", 0.1756, 0.0084, 0.6695], ["C", "2i", 0.2476, 0.8154, 0.3251], ["C", "2i", 0.2702, 0.9361, 0.1901], ["C", "2i", 0.3193, 0.4534, 0.1406], ["H", "2i", 0.0782, 0.1747, 0.0266], ["H", "2i", 0.2219, 0.4593, 0.043], ["H", "2i", 0.3547, 0.9816, 0.6154], ["H", "2i", 0.4038, 0.7029, 0.3735], ["H", "2i", 0.3776, 0.5864, 0.1291], ["H", "2i", 0.445, 0.919, 0.1315], ["H", "2i", 0.4846, 0.3388, 0.1594], ["O", "2i", 0.1764, 0.5787, 0.6005], ["O", "2i", 0.2099, 0.3565, 0.8196], ["N", "2i", 0.1534, 0.8925, 0.7986], ["N", "2i", 0.1527, 0.4157, 0.262], ["N", "2i", 0.2188, 0.2712, 0.384]], "relaxed_in": "r²SCAN+rVV10", "starting_structure": "a measured one from the Crystallography Open Database"}, "values": {"band_gap_eV": 3.74, "gap_type": "indirect", "valence_top_at": "zone-boundary point k = (0, 0, 0.5)", "conduction_bottom_at": "zone-boundary point k = (0.5, 0, −0.5)", "least_direct_gap_eV": 3.79, "least_direct_gap_at": "zone-boundary point k = (0.5, 0, −0.5)", "band_gap_with_spin_orbit_eV": 3.74}, "ground_state": {"method": "r²SCAN+rVV10", "program": "dft", "energy_above_hull_meV_per_atom": 267, "band_gap_eV": 2.92, "magnetic_order": "none"}, "notes_on_the_results": {"notes": ["Spin–orbit coupling doesn't change the gap in r²SCAN on this structure, and so is taken not to change HSE06's.", "The remaining notes are on the crystal's structure and ground state.", "Its volume ends 8% smaller than in the measured structure from which it began. The calculation leaves out thermal and zero-point expansion."]}, "run_times": {"this_property": ["HSE06 single point with band energies (40 atoms, 30 k-points, bands at 9 k-points): 41 s on 16 vCPUs (AMD EPYC).", "r²SCAN single point, 2 runs (40 atoms): 5 s (30 k-points) and 9 s (120 k-points) on 16 vCPUs (AMD EPYC).", "r²SCAN single point with band energies, 2 runs (40 atoms, 30 k-points): 12 s (bands at 75 k-points) and 18 s (bands at 113 k-points) on 16 vCPUs (AMD EPYC).", "r²SCAN+SOC single point with band energies (40 atoms, 30 k-points, with a search for the band edges over many further k-points): 23 s on 16 vCPUs (AMD EPYC).", "Together these used 29 vCPU-minutes.", "Of these, the runs added for a study of the band edges with spin–orbit coupling (methods run: r²SCAN, r²SCAN+SOC) used 18 vCPU-minutes.", "A calculation may also rest on runs that weren't added for it."]}}